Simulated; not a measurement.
{"formula": "NiMn3Sn2(PO4)6", "space_group": "P1", "property": "Bader charges", "method": {"name": "r²SCAN+U (U = 2.4 eV on Ni and 1.7 eV on Mn), with Bader's analysis of the density", "program": "our DFT code", "known_error": "In our tests on over 100 crystals, our DFT code's and VASP's mean charges of an element differed by 0.01 e in the median, and by about 0.3 e at most, in perchlorates, where our DFT code's match a calculation with all the electrons."}, "notes": ["Sites are numbered by element in the order of the structure's list, and are given only where an element's atoms differ by 0.05 e or more.", "A Bader charge is not an oxidation state: in a salt it's usually smaller, and in an alloy it also counts how the atoms share the space.", "Our own script averages the atoms' charges, and gives any maximum of the density on a bond between two like atoms of a non-metal or metalloid to those atoms.", "The values leave out spin–orbit coupling.", "The remaining notes are on the crystal's structure and ground state.", "In our tests on oxides, the gap in r²SCAN with a U missed measured ones by 0.5 eV on average, and was about as often too wide as too narrow.", "r²SCAN+U can choose the wrong magnetic order, or give one to a crystal that really has none.", "With a U, an order of the d orbitals can distort a crystal far more than it really does."], "caution": "The crystal's structure or ground state is in some doubt; see the notes after the results.", "values": {"mean_charges_e": {"Ni": 1.46, "Mn": 1.84, "Sn": 2.67, "P": 3.89, "O": -1.49}, "charges_of_unlike_sites_e": {"Mn1": 1.64, "Mn2": 1.95, "Mn3": 1.93, "Sn1": 2.7, "Sn2": 2.64, "O1": -1.5, "O2": -1.47, "O3": -1.47, "O4": -1.54, "O5": -1.52, "O6": -1.49, "O7": -1.48, "O8": -1.46, "O9": -1.53, "O10": -1.49, "O11": -1.47, "O12": -1.48, "O13": -1.53, "O14": -1.43, "O15": -1.42, "O16": -1.54, "O17": -1.54, "O18": -1.43, "O19": -1.42, "O20": -1.51, "O21": -1.48, "O22": -1.47, "O23": -1.47, "O24": -1.51}, "mean_basin_volumes_Å3": {"Ni": 9.0, "Mn": 8.7, "Sn": 11.1, "P": 2.9, "O": 15.0}}, "structure": {"cell": {"a": 8.301, "b": 8.436, "c": 8.547, "alpha": 61.14, "beta": 62.31, "gamma": 62.08}, "sites": [["Ni", "1a", 0, 0, 0], ["Mn", "1a", 0.3121, 0.2892, 0.2994], ["Mn", "1a", 0.5038, 0.4938, 0.4952], ["Mn", "1a", 0.7977, 0.793, 0.7981], ["Sn", "1a", 0.1506, 0.1449, 0.1477], ["Sn", "1a", 0.6505, 0.6431, 0.6471], ["P", "1a", 0.1026, 0.6904, 0.3919], ["P", "1a", 0.1946, 0.6031, 0.8989], ["P", "1a", 0.399, 0.0907, 0.7008], ["P", "1a", 0.6011, 0.8896, 0.1983], ["P", "1a", 0.7059, 0.3923, 0.0878], ["P", "1a", 0.8995, 0.1907, 0.5991], ["O", "1a", 0.0444, 0.2077, 0.3971], ["O", "1a", 0.0478, 0.6488, 0.812], ["O", "1a", 0.088, 0.8965, 0.2451], ["O", "1a", 0.1378, 0.5454, 0.319], ["O", "1a", 0.1558, 0.751, 0.9698], ["O", "1a", 0.2066, 0.3968, 0.0465], ["O", "1a", 0.2553, 0.0741, 0.9023], ["O", "1a", 0.2568, 0.6423, 0.4715], ["O", "1a", 0.33, 0.1074, 0.559], ["O", "1a", 0.3956, 0.042, 0.2162], ["O", "1a", 0.4021, 0.5801, 0.7508], ["O", "1a", 0.4696, 0.2529, 0.6446], ["O", "1a", 0.5617, 0.3254, 0.0999], ["O", "1a", 0.5641, 0.889, 0.7207], ["O", "1a", 0.5763, 0.7295, 0.4046], ["O", "1a", 0.6396, 0.8151, 0.0534], ["O", "1a", 0.6581, 0.457, 0.2435], ["O", "1a", 0.7308, 0.5553, 0.8855], ["O", "1a", 0.7357, 0.3954, 0.5767], ["O", "1a", 0.7507, 0.9566, 0.1747], ["O", "1a", 0.8218, 0.0366, 0.6483], ["O", "1a", 0.8976, 0.7103, 0.5422], ["O", "1a", 0.9112, 0.2413, 0.071], ["O", "1a", 0.9656, 0.1669, 0.7463]], "relaxed_in": "r²SCAN+U (U = 2.4 eV on Ni and 1.7 eV on Mn)", "starting_structure": "a calculated one from the Alexandria database"}, "ground_state": {"method": "r²SCAN+U", "program": "our DFT code", "energy_above_hull_meV_per_atom": 109, "magnetic_order": "antiferromagnetic"}, "notes_on_the_results": {"notes": ["The remaining notes are on the crystal's structure and ground state.", "The crystal's relaxation began in space group R3 with 36 atoms in the primitive cell, and didn't keep that symmetry."]}, "run_times": {"this_property": ["Our DFT code, r²SCAN+U single point with Bader charges (72 atoms, 72 k-points, spin-polarised): 3.9 min on 32 vCPUs (AMD EPYC)."]}}